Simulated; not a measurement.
{"formula": "Ni4Rh2Cu3", "space_group": "C2/m", "property": "Bader charges", "method": {"name": "r²SCAN, with Bader's analysis of the density", "program": "our DFT code", "known_error": "In our tests on over 100 crystals, our DFT code's and VASP's mean charges of an element differed by 0.01 e in the median, and by about 0.3 e at most, in perchlorates, where our DFT code's match a calculation with all the electrons."}, "notes": ["A Bader charge is not an oxidation state: in a salt it's usually smaller, and in an alloy it also counts how the atoms share the space.", "Our own script averages the atoms' charges, and gives any maximum of the density on a bond between two like atoms of a non-metal or metalloid to those atoms.", "Electrons between the atoms, as in an electride, count as an atom's unless the density has a maximum there.", "The remaining notes are on the crystal's structure and ground state.", "r²SCAN can give a metal moments that are too large, or that the real one lacks, and can choose the wrong order."], "caution": "The crystal's structure or ground state is in some doubt; see the notes after the results.", "structure": {"cell": {"a": 10.85, "b": 3.58, "c": 5.721, "beta": 108.81}, "sites": [["Ni", "4i", 0.2226, 0, 0.3311], ["Ni", "4i", 0.3286, 0, 0.0021], ["Rh", "4i", 0.4414, 0, 0.6707], ["Cu", "2a", 0, 0, 0], ["Cu", "4i", 0.1155, 0, 0.6723]], "relaxed_in": "r²SCAN", "starting_structure": "a calculated one from the Alexandria database"}, "values": {"mean_charges_e": {"Ni": 0.07, "Rh": -0.29, "Cu": 0.1}, "mean_basin_volumes_Å3": {"Ni": 10.9, "Rh": 14.8, "Cu": 10.7}}, "ground_state": {"method": "r²SCAN", "program": "our DFT code", "energy_above_hull_meV_per_atom": 60, "magnetic_order": "ferromagnetic"}, "notes_on_the_results": {"notes": ["The remaining notes are on the crystal's structure and ground state.", "The ground state leaves out spin–orbit coupling, which is strong on Rh, and can change or remove the moments, and with them the order and any gap."]}, "run_times": {"this_property": ["Our DFT code, r²SCAN single point with Bader charges (9 atoms, 972 k-points, spin-polarised): 70 s on 16 vCPUs (AMD EPYC)."]}}